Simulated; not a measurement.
{"formula": "YZrGe", "space_group": "P4/nmm", "property": "plasma frequency and Fermi velocity", "method": {"name": "r²SCAN", "program": "The DFT code and BoltzTraP2 26.3.1", "known_error": "In our tests on 28 metals, its plasma frequencies missed the measured ones by 13% in the median and were mostly too high, most of all in the magnets Fe and FeSn, at 1.7 and 2.6 times the measured."}, "notes": ["BoltzTraP2 interpolated the bands from 147 irreducible k-points. The sums over the Fermi surface are at 300 K, without spin–orbit coupling. The plasma frequency is Drude's, unscreened. All electrons are taken to have one mean free path λ, which isn't calculated. Correlations that make electrons heavier are left out."], "structure": {"origin_choice": 2, "cell": {"a": 4.194, "c": 7.919}, "sites": [["Y", "2c", 0.25, 0.25, 0.3472], ["Zr", "2a", 0.75, 0.25, 0], ["Ge", "2c", 0.25, 0.25, 0.737]], "relaxed_in": "r²SCAN", "starting_structure": "a calculated one from the Alexandria database"}, "values": {"plasma_frequency_eV": 2.88, "rms_fermi_velocity_1e5_m_per_s": 3.33, "resistivity_times_mean_free_path_1e-16_ohm_m2": 21.2, "lowest_plasma_frequency_eV": 1.83, "highest_plasma_frequency_eV": 3.29, "resistivity_times_mean_free_path_along_best_axis_1e-16_ohm_m2": 16.8, "resistivity_times_mean_free_path_along_worst_axis_1e-16_ohm_m2": 44.4}, "ground_state": {"method": "r²SCAN", "program": "dft", "energy_above_hull_meV_per_atom": 9, "magnetic_order": "none"}, "notes_on_the_results": {"notes": ["The plasma frequency is 3.29 eV in the ab plane and 1.83 along c, with a root mean square of 2.88. On their own k-mesh, these sums have 0.67 states per eV and atom at the Fermi level.", "The resistivity times λ is 16.8 × 10⁻¹⁶ Ω m² in the ab plane and 44.4 along c, with a harmonic mean of 21.2."]}, "run_times": {"this_property": ["r²SCAN single point with band energies, 2 runs (6 atoms, 384 k-points): 14 s (bands at 65 k-points) and 16 s (bands at 147 k-points) on 4 vCPUs (AMD EPYC).", "r²SCAN single point with band energies (6 atoms, 384 k-points, bands at 320 k-points): 11 s on 16 vCPUs (AMD EPYC).", "BoltzTraP2, band interpolation and Boltzmann transport, 2 runs (6 atoms, 6 bands): 4 s (65 irreducible k-points) and 4 s (147 irreducible k-points) on 4 vCPUs (AMD EPYC).", "Together these used 5.5 vCPU-minutes."]}}